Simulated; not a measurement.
{"formula": "TiPt8Zn2", "space_group": "C2/m", "property": "electric field gradients and quadrupole couplings", "method": {"name": "r²SCAN", "program": "dft", "known_error": "These runs use's own PAW data, which differ from the ground state's."}, "notes": ["The gradients are for atoms at rest. Vzz is the tensor's principal value of largest size. A coupling is the size of eQVzz/h, for the isotope's tabulated quadrupole moment Q (Stone, IAEA, INDC(NDS)-0833, 2021). A site's number counts its element's sites in the structure's order.", "Spin–orbit coupling is left out, which can move the gradients at and beside Pt. In our tests it moved some heavy elements' by next to nothing, and Bi's in Bi₂Se₃ by over half."], "caution": "Some of these results are doubtful; see the notes after them.", "values": {"sites": {"Ti": {"Vzz_1e21_V_per_m2": -1.02, "asymmetry": 0.98, "isotope": "49Ti", "quadrupole_coupling_size_MHz": 6.06, "highest_NQR_line_MHz": 1.16}, "Pt1": {"Vzz_1e21_V_per_m2": 6.28, "asymmetry": 0.57, "Vzz_axis": "at 47° to its shortest bond (to Zn)"}, "Pt2": {"Vzz_1e21_V_per_m2": 7.16, "asymmetry": 0.28, "Vzz_axis": "at 46° to its shortest bond (to Zn)"}, "Pt3": {"Vzz_1e21_V_per_m2": -12.4, "asymmetry": 0.66, "Vzz_axis": "at 41° to its shortest bond (to Zn)"}, "Pt4": {"Vzz_1e21_V_per_m2": -6.55, "asymmetry": 0.5, "Vzz_axis": "at 46° to its shortest bond (to Zn)"}, "Zn": {"Vzz_1e21_V_per_m2": -2.27, "asymmetry": 0.5, "isotope": "67Zn", "quadrupole_coupling_size_MHz": 6.69, "highest_NQR_line_MHz": 1.92}}}, "structure": {"cell": {"a": 13.957, "b": 3.961, "c": 6.219, "beta": 107.22}, "sites": [["Ti", "2a", 0, 0, 0], ["Pt", "4i", 0.0963, 0, 0.4514], ["Pt", "4i", 0.1809, 0, 0.9245], ["Pt", "4i", 0.3635, 0, 0.8149], ["Pt", "4i", 0.4535, 0, 0.2751], ["Zn", "4i", 0.276, 0, 0.3605]], "relaxed_in": "r²SCAN", "starting_structure": "a calculated one from the Alexandria database"}, "ground_state": {"method": "r²SCAN", "program": "dft", "energy_above_hull_meV_per_atom": 97, "magnetic_order": "none"}, "notes_on_the_results": {"notes": ["By Löwdin's projections in the DFT code, Pt2's d orbitals hold 9.05 electrons, and dxy + dx²−y² − (dxz + dyz)/2 − dz² is −0.06, with z along the axis of Vzz; Pt3's d orbitals hold 9.07 electrons, and dxy + dx²−y² − (dxz + dyz)/2 − dz² is +0.03, with z along the axis of Vzz; Pt4's d orbitals hold 9.03 electrons, and dxy + dx²−y² − (dxz + dyz)/2 − dz² is −0.01, with z along the axis of Vzz. These counts move charge from anions to cations, so they compare only between sites with like neighbours, and to about 0.03 electron. A positive imbalance makes Vzz more positive, but uneven p orbitals, which aren't counted, often outweigh it.", "The gradient at Pt1, Pt2, Pt3 and Pt4 is what is left of large parts that cancel.", "At Ti and Zn, a coarser mesh of k-points may change the gradient by up to a quarter, or by 0.04 × 10²¹ V/m² where it is small.", "We haven't compared a gradient at Pt1, Pt2, Pt3 and Pt4 with measurement, so the known error doesn't cover it.", "Where the asymmetry is near 1, Vzz's sign and axis say little."]}, "run_times": {"this_property": ["r²SCAN single point with electric field gradients (11 atoms, 1,250 k-points): 24 s on 16 vCPUs (Intel Xeon).", "r²SCAN single point with electric field gradients on a coarser k-mesh as a check (11 atoms, 600 k-points): 38 s on 4 vCPUs (Intel Xeon).", "r²SCAN single point (11 atoms, 600 k-points): 45 s on 16 vCPUs (Intel Xeon).", "Together these used 21 vCPU-minutes."]}}